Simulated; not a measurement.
{"formula": "SrLaAlO4", "space_group": "I4mm", "property": "elastic stiffness", "method": {"name": "r²SCAN, from the stresses under strains of about 1% with the atoms relaxed, at 0 K", "program": "dft", "known_error": "In our tests of r²SCAN on semiconductors and insulators without moments, the bulk modulus was typically 6% from the measured one (167 crystals), and the shear modulus 4%, mostly too high (57)."}, "notes": ["The constants are the independent ones, in Voigt's notation, with x along a and y in the plane of a and b.", "The first three moduli are a polycrystal's, as Hill's means of Reuss's and Voigt's bounds, and they give the sound speeds and the Debye temperature. The hydrostatic bulk modulus is a single crystal's, in the limit of zero pressure. The minimum conductivity is Cahill's estimate of what vibrations alone would carry in the same solid fully disordered, at high temperature, and isn't the crystal's.", "An elastically stable crystal can still have unstable vibrations.", "The remaining notes are on the crystal's structure and ground state.", "The gap in r²SCAN is typically 20 to 30% too narrow, by our tests."], "values": {"bulk_modulus_GPa": 161, "shear_modulus_GPa": 90.1, "young_modulus_GPa": 228, "poisson_ratio": 0.26, "elastically_stable": true, "elastic_constants_GPa": {"C11": 267, "C12": 96.6, "C13": 116, "C33": 257, "C44": 92.6, "C66": 119}, "density_g_per_cm3": 5.94, "hydrostatic_bulk_modulus_GPa": 161, "bulk_modulus_bounds_GPa": [161, 161], "shear_modulus_bounds_GPa": [88.7, 91.5], "universal_anisotropy_index": 0.16, "bulk_over_shear_modulus": 1.79, "young_moduli_along_x_y_z_GPa": [205, 205, 182], "linear_compressibilities_along_x_y_z_per_TPa": [2.12, 2.12, 1.97], "longitudinal_sound_speed_km_per_s": 6.88, "transverse_sound_speed_km_per_s": 3.89, "mean_sound_speed_km_per_s": 4.33, "debye_temperature_K": 553, "minimum_lattice_thermal_conductivity_W_per_m_K": 1.5}, "measured": ["Measured on SrLaAlO4 (tetragonal, I4/mmm): density 5.93 g/cm³."], "structure": {"cell": {"a": 3.766, "c": 12.512}, "sites": [["Sr", "2a", 0, 0, 0], ["La", "2a", 0, 0, 0.2838], ["Al", "2a", 0, 0, 0.6365], ["O", "2a", 0, 0, 0.4795], ["O", "2a", 0, 0, 0.8028], ["O", "4b", 0, 0.5, 0.1461]], "relaxed_in": "r²SCAN", "starting_structure": "a calculated one from the Materials Project"}, "ground_state": {"method": "r²SCAN", "program": "dft", "energy_above_hull_meV_per_atom": 5, "magnetic_order": "none"}, "notes_on_the_results": {"notes": ["The remaining notes are on the crystal's structure and ground state.", "The crystal lies 5 meV per atom above another structure of this formula, one from our own calculations in space group C2/m."]}, "run_times": {"this_property": ["r²SCAN relaxation in a fixed cell for the elastic constants, 2 runs (7 atoms, 243 k-points, 5 steps): 12 s each on 16 vCPUs (AMD EPYC).", "r²SCAN relaxation in a fixed cell for the elastic constants, 3 runs (7 atoms, 243 k-points): from 10 s (2 steps) to 32 s (5 steps) on 4 vCPUs (AMD EPYC), summing to 70 s.", "Together these used 11 vCPU-minutes."]}}